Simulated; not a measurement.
{"formula": "Na2MgGeS4", "space_group": "I-4", "property": "Bader charges", "method": {"name": "r²SCAN, with Bader's analysis of the density", "program": "our DFT code", "known_error": "In our tests on over 100 crystals, our DFT code's and VASP's mean charges of an element differed by 0.01 e in the median, and by about 0.3 e at most, in perchlorates, where our DFT code's match a calculation with all the electrons."}, "notes": ["A Bader charge is not an oxidation state: in a salt it's usually smaller, and in an alloy it also counts how the atoms share the space.", "Our own script averages the atoms' charges, and gives any maximum of the density on a bond between two like atoms of a non-metal or metalloid to those atoms.", "The remaining notes are on the crystal's structure and ground state.", "The gap in r²SCAN is typically 20 to 30% too narrow, by our tests."], "values": {"mean_charges_e": {"Na": 0.87, "Mg": 1.67, "Ge": 1.47, "S": -1.22}, "mean_basin_volumes_Å3": {"Na": 10.5, "Mg": 6.4, "Ge": 12.8, "S": 37.5}}, "structure": {"cell": {"a": 6.444, "c": 9.162}, "sites": [["Na", "2a", 0, 0, 0], ["Na", "2c", 0, 0.5, 0.25], ["Mg", "2b", 0, 0, 0.5], ["Ge", "2d", 0, 0.5, 0.75], ["S", "8g", 0.1895, 0.2762, 0.6227]], "relaxed_in": "r²SCAN", "starting_structure": "a calculated one from the Open Quantum Materials Database"}, "ground_state": {"method": "r²SCAN", "program": "our DFT code", "energy_above_hull_meV_per_atom": 19, "magnetic_order": "none"}, "run_times": {"this_property": ["Our DFT code, r²SCAN single point with Bader charges (8 atoms, 6×6×6 k-mesh): 17 s on 4 vCPUs (Intel Xeon)."]}}